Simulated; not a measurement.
{"formula": "Ce6US12", "space_group": "R-3", "property": "electric field gradients and quadrupole couplings", "method": {"name": "r²SCAN+rVV10", "program": "dft", "known_error": "In our tests on 74 crystals, none a known magnet or with a U, 83 quadrupole couplings lay typically 10% from the measured ones, but small ones can be far off, and in four salts with nearly degenerate d orbitals Fe's Mössbauer splittings were mostly 1.6 to 3 times too large."}, "notes": ["Spin–orbit coupling is left out, which can move the gradients at and beside Ce and U. In our tests it moved some heavy elements' by next to nothing, and Bi's in Bi₂Se₃ by over half.", "The gradients are those of the magnetic state, whose order, uneven filling of the orbitals or slight distortion can give a site a gradient or an asymmetry that the structure's symmetry forbids. An NQR line leaves out the hyperfine field of that order, which would split it.", "The remaining notes are on the crystal's structure and ground state.", "r²SCAN leaves the 4f electron of trivalent Ce at the Fermi level, which can make an insulator a metal. A partly filled 4f shell has several states in r²SCAN, and a calculation can end in one that is up to 0.1 eV per atom above the lowest.", "A partly filled 5f shell has several states in r²SCAN, and a calculation can end in one that is up to 0.1 eV per atom above the lowest, with another gap and another ranking of the magnetic orders.", "The ground state's moments on uranium are the spins alone, without the orbital moments that spin–orbit coupling brings. The real moments on uranium, and their order, may be quite different, or they may vanish.", "r²SCAN+rVV10 can give a metal moments that are too large, or that the real one lacks, and can choose the wrong order."], "caution": "Some of these results are doubtful; see the notes after them.", "structure": {"cell": {"a": 12.23, "c": 11.515}, "sites": [["Ce", "18f", 0.0478, 0.2663, 0.6423], ["U", "3a", 0, 0, 0], ["S", "18f", 0.0337, 0.2195, 0.3966], ["S", "18f", 0.0494, 0.2038, 0.885]], "relaxed_in": "r²SCAN+rVV10", "starting_structure": "a calculated one from the Alexandria database"}, "values": {"sites": null}, "ground_state": {"method": "r²SCAN+rVV10", "program": "dft", "energy_above_hull_meV_per_atom": 34, "magnetic_order": "ferromagnetic", "kind_of_order_is_decided_in_this_method": false}, "notes_on_the_results": {"notes": ["The gradients are for atoms at rest. Vzz is the tensor's principal value of largest size, in 10²¹ V/m², and η its asymmetry. C_Q is the size of eQVzz/h, for ³³S, which has spin 3/2 and Q = −69.4 mb (Stone, IAEA, INDC(NDS)-0833, 2021). A site's number counts its element's sites in the structure's order. None is given as a value, since a gradient at S didn't settle.", "At S1, Vzz = +1.56 at 83° to its shortest bond (to Ce) and η = 0.96, so ³³S has C_Q = 2.62 MHz and its NQR line at 1.50 MHz. A coarser mesh of k-points changes it by 10%.", "The gradient at S2 didn't settle, since its Vzz of about +1.03 changes by 0.89 on a coarser mesh of k-points.", "By Löwdin's projections, S1's p orbital along the axis of Vzz holds 1.57 electrons, and the two across it 1.56 each on average. These counts move charge from anions to cations, so they compare only between sites with like neighbours, and to about 0.03 electron. In our tests an imbalance of under 0.2 electron followed the gradient poorly.", "Vzz at other sites: Ce −7.24, U +23.7. Vzz at Ce and U is unsure, since the f shell may be partly filled, and this calculation can't be relied on for which of its orbitals are filled.", "At another element's site that isn't called unsure, a coarser mesh of k-points may change the gradient by up to a quarter, or by 0.04 × 10²¹ V/m² where it is small.", "The remaining notes are on the crystal's structure and ground state.", "The magnetic order is undecided, since the lowest states are too close to rank with confidence.", "The ground state's Fermi level lies less than 0.1 eV below a gap of about 0.4 eV, with 1 hole between them for every 19 atoms. r²SCAN puts the filled 5f levels of uranium too high and the empty ones too low, which can close a gap, and then makes its magnetic order unreliable."]}, "run_times": {"this_property": ["r²SCAN+rVV10 single point with electric field gradients, with its SCF unconverged (19 atoms, 432 k-points, spin-polarised): 13 min on 16 vCPUs (Intel Xeon).", "r²SCAN+rVV10 single point with electric field gradients (19 atoms, 432 k-points, spin-polarised): 21 min on 32 vCPUs (Intel Xeon).", "r²SCAN+rVV10 single point with electric field gradients (19 atoms, 176 k-points, spin-polarised): 28 min on 16 vCPUs (Intel Xeon).", "r²SCAN+rVV10 single point (19 atoms, 6×6×6 k-mesh, spin-polarised): 24 min on 16 vCPUs (Intel Xeon).", "Together these used 28 vCPU-hours."]}}